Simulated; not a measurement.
{"series": "Guests making the same hops into vacancies of amorphous Ti₄₇N₃₃O₂₀, in which only the guest changes", "guest": "Ti", "host": "amorphous Ti₄₇N₃₃O₂₀", "what": "One Ti atom on a site of Ti, hopping into a vacancy of that site's element beside it. A real glass needn't diffuse by vacancies, which can close up, above all when it's warm.", "method": "Plane-wave PAW DFT in our DFT code, in neutral cells at the host's own lattice, with a Gaussian smearing of 0.1 eV and no vibrational terms. r²SCAN relaxed the atoms to about 0.025 eV/Å, and ran climbing-image elastic bands to 0.06, at the one k-point (¼, ¼, ¼) and without the program's default test that a top has only one unstable direction. Its energies are single points with a search for lower electronic states, on a shifted 2×2×2 mesh, with a smooth cutoff centred on 540 eV, and are extrapolated to no smearing. PBEsol and RPBE have the same structures, scaled to the host's volume in that functional, with no relaxation or search of their own, so a very low barrier can come out negative. They start from r²SCAN's state, or for a foreign guest from V to Ni afresh, with a moment on it.", "search": "The learned potential PET-MAD-S 1.6 tried 24 random vacancies, each with up to three of its nearest like atoms. 20 stayed open at both ends of a hop with a barrier, and each took its easiest such hop. r²SCAN ran 12 of them for the host's own atom, and these are among those that it confirmed. So they aren't a fair sample of all its sites, and probably favour that atom over a guest. A guest starts from that atom's band. The potential also relaxed three bowed paths for it, and r²SCAN ran the lowest that went another way, if that was about as low. Other neighbours' hops, and the vacancy's way back round the guest, weren't tried.", "definitions": "The substitution energy is that of exchanging a host atom for the guest, with both elements as reservoirs. It and the binding count from any lower state to which the host relaxed once its atom was put back (host_settled_by_eV). A vacancy's formation energy is against its own element too. The binding is positive where the guest makes the vacancy cheaper to form. The barrier is the path's top over its start. The activation over the host's own atom is the guest's barrier, less that atom's on the same hop and less the binding. An element's reference is its crystal, relaxed in each functional: hexagonal close-packed Ti. A rate is (kT/h) exp(−barrier/kT), with that prefactor assumed, for a guest that is already at the start. It ignores the hop back, and so is no rate of diffusion. Neighbours lie within 0.45 Å of the sum of the two covalent radii. Charges and volumes are Bader's, and are null where the program warned of unstable basins at or beside the guest, and for Be, whose charges proved erratic. Moments are Hirshfeld's, and in a host that is otherwise no magnet a small one on the cell alone may be an artefact. atoms_near lists those within 3.6 Å of the guest, by their x, y and z from it in Å. band is at the one k-point, and gives each image's distance of the guest from its start in Å, and its energy in eV. Of the other bands, an unfinished one was usually stopped as too high, so its top is no saddle, and one to no well ends under 0.05 eV below its top. band's_warnings are the program's own codes. estimated_change_at_a_relaxed_volume_eV comes from the pressures and the bulk modulus, and isn't included in any value.", "lab_check": "This sort of host hasn't been checked. In metallic glasses, changes between guests in the main method's mean activation over the host's own atom missed those in measured activation energies of diffusion by 105% of their size.", "known_errors": "Sites differ, and one guest's barriers in one host scatter by a median 60% of their mean. A missed path leaves a barrier too high. Twice as many bowed paths from another seed moved 48 barriers by a mean of 0.000 eV (0.0% of their mean size). Going from the one k-point to the mesh moved 1309 barriers of voids and vacancies by a mean of 0.05 eV (5% of their mean size), and a 3×3×3 mesh then moved 16 voids' barriers by a mean of 0.02 eV (1% of their mean size). VASP's r²SCAN, on the same structures, differed from 23 barriers by a mean of 0.005 eV (0.5% of their mean size). The test of a top's order left 13 voids' barriers unchanged, 12 of them in metallic glasses. Three more, in trial cells of nitrides, gave no comparison, as the repeat found a lower start. No larger cell was tried.", "the_host": {"cells": "3 periodic cells with no surface, chosen from four or five for a low energy and no strong Bragg peak, though so small a cell can be partly ordered or demixed. Learned potentials quenched them from the melt (NEP89, under 1 GPa, at about 400 K/ps; PET-MAD-S 1.6 at about 700 K/ps), with springs to keep hot anions from pairing. The learned PET-MAD-S 1.6 annealed each briefly and kept whichever of 400 or more local disturbances, swaps of unlike atoms among them, lowered it, and r²SCAN relaxed it to about zero stress. Such a glass can still settle further, and a deposited film can be more porous, less pure or crystalline.", "atoms_in_a_cell": {"N": 40, "O": 24, "Ti": 56}, "in_r²SCAN_without_spin": {"density_g_cm3": 4.66, "one_cell's_rough_bulk_modulus_GPa": 180, "states_at_the_Fermi_level_per_eV_and_atom": 0.39, "mean_Bader_charges_e": {"N": -1.72, "O": -1.32, "Ti": 1.79}}}, "over_the_hops": {"on_Ti_sites": {"barrier_eV": {"count": 4, "mean": {"r²SCAN": 0.92, "PBEsol": 1.05, "RPBE": 0.95}, "r²SCAN's_range": [0.71, 1.15], "r²SCAN's_standard_error": 0.09, "methods'_agreement_beyond_0.05_eV": {"on_each_member's_sign": {"agree": 4, "disagree": 0}, "on_each_pair's_order": {"agree": 6, "disagree": 0}}}}}, "hops": [{"hop": 1, "cell": 1, "between_sites_of": "Ti", "barrier_eV": {"r²SCAN": 1.15, "PBEsol": 1.36, "RPBE": 1.15}, "end_over_start_eV": {"r²SCAN": 0.69, "PBEsol": 1.0, "RPBE": 0.81}, "vacancy's_formation_energy_with_no_guest_eV": {"r²SCAN": 2.46, "PBEsol": 2.42, "RPBE": 1.74}, "log10_of_the_hop's_rate_per_s": {"100 °C": {"r²SCAN": -2.6, "PBEsol": -5.5, "RPBE": -2.6, "spread": 2.9}, "400 °C": {"r²SCAN": 4.5, "PBEsol": 2.9, "RPBE": 4.5, "spread": 1.6}}, "in_r²SCAN": {"at_the_start": {"neighbours": {"N": {"count": 3, "shortest_Å": 2.04, "mean_Å": 2.07}, "O": {"count": 2, "shortest_Å": 2.01, "mean_Å": 2.01}, "Ti": {"count": 9, "shortest_Å": 2.73, "mean_Å": 3.12}}, "charge_e": 1.87, "volume_Å³": 8.9, "moment_μB": 0.0, "cell's_moment_μB": 0.1, "atoms_near": "O 1.54 -1.04 0.75; O 0.08 1.97 -0.46; N -1.75 0.25 1.02; N -0.52 -1.96 -0.48; N 0.81 -0.26 -1.92; Ti -0.52 1.44 -2.26; Ti 1.51 -2.10 -1.18; Ti 0.40 -2.56 1.45; Ti -2.34 -1.83 0.31; Ti -1.03 -1.49 -2.46; N 1.02 1.46 2.65; Ti -1.47 -0.93 2.73; Ti -3.05 0.60 -0.98; O 2.66 1.91 0.56; Ti -1.05 1.83 2.74; Ti 1.35 3.03 1.28"}, "at_the_top": {"neighbours": {"N": {"count": 1, "shortest_Å": 1.91, "mean_Å": 1.91}, "O": {"count": 4, "shortest_Å": 1.9, "mean_Å": 2.15}, "Ti": {"count": 6, "shortest_Å": 2.78, "mean_Å": 3.2}}, "charge_e": 1.95, "volume_Å³": 10.1, "moment_μB": 0.0, "cell's_moment_μB": 0.5, "atoms_near": "O -1.46 1.18 0.26; N -1.03 -1.29 -0.95; O 0.80 0.91 1.59; O 2.02 -0.50 -0.29; O -0.13 -1.99 1.68; Ti -2.44 0.43 -1.26; O 0.67 2.59 -1.53; Ti -0.32 -3.08 -0.18; Ti 2.80 0.68 1.29; Ti -0.64 -1.18 -2.95; Ti -0.37 2.17 2.52; O 2.41 -1.06 2.19; Ti 2.85 -0.93 -1.96"}, "moving_most_across_the_top": "the guest", "at_the_end": {"neighbours": {"N": {"count": 1, "shortest_Å": 1.95, "mean_Å": 1.95}, "O": {"count": 4, "shortest_Å": 1.91, "mean_Å": 2.06}, "Ti": {"count": 8, "shortest_Å": 2.72, "mean_Å": 3.23}}, "charge_e": 1.92, "volume_Å³": 9.2, "moment_μB": 0.0, "cell's_moment_μB": 0.4}, "jump_Å": 2.92, "neighbours_left_behind": 9, "other_atoms_that_moved_over_1_Å": [], "band": [[0.0, 0.0], [0.4, 0.41], [1.0, 0.87], [1.5, 0.87], [1.9, 0.87], [2.3, 1.16], [2.7, 0.9], [2.9, 0.68]], "moved_with_spin": false, "rise_in_the_cell's_pressure_from_start_to_top_GPa": 0.32, "estimated_change_at_a_relaxed_volume_eV": {"barrier": 0.0}}}, {"hop": 2, "cell": 1, "between_sites_of": "Ti", "barrier_eV": {"r²SCAN": 0.71, "PBEsol": 0.8, "RPBE": 0.75}, "end_over_start_eV": {"r²SCAN": -1.45, "PBEsol": -1.37, "RPBE": -1.2}, "vacancy's_formation_energy_with_no_guest_eV": {"r²SCAN": 2.74, "PBEsol": 3.13, "RPBE": 2.19}, "log10_of_the_hop's_rate_per_s": {"100 °C": {"r²SCAN": 3.3, "PBEsol": 2.1, "RPBE": 2.7, "spread": 1.2}, "400 °C": {"r²SCAN": 7.8, "PBEsol": 7.2, "RPBE": 7.5, "spread": 0.6}}, "in_r²SCAN": {"at_the_start": {"neighbours": {"N": {"count": 6, "shortest_Å": 2.01, "mean_Å": 2.22}, "Ti": {"count": 11, "shortest_Å": 2.71, "mean_Å": 3.16}}, "charge_e": 1.8, "volume_Å³": 8.7, "moment_μB": 0.0, "cell's_moment_μB": 1.3, "atoms_near": "N -1.65 0.13 -1.14; N 1.83 0.14 -0.95; N 0.01 -1.97 -0.64; N -0.05 2.16 0.36; N -1.32 -0.08 1.79; Ti -1.38 2.00 -1.20; N 1.93 0.19 1.91; Ti -2.05 -1.71 -0.64; Ti 1.50 2.14 -1.09; Ti 0.30 -0.10 2.93; Ti 2.04 -2.01 -0.81; Ti -1.44 1.92 1.89; N 0.33 -2.15 2.41; Ti 3.28 0.16 0.33; Ti 1.54 2.52 1.83; O -0.12 2.46 -2.50; Ti -0.01 -3.46 0.77; Ti -1.71 -1.90 2.51"}, "at_the_top": {"neighbours": {"N": {"count": 4, "shortest_Å": 1.97, "mean_Å": 2.03}, "O": {"count": 1, "shortest_Å": 2.32, "mean_Å": 2.32}, "Ti": {"count": 8, "shortest_Å": 2.63, "mean_Å": 3.12}}, "charge_e": 1.92, "volume_Å³": 8.6, "moment_μB": 0.0, "cell's_moment_μB": 0.8, "atoms_near": "N 1.94 -0.16 -0.31; N -1.82 0.03 -0.80; N -0.05 -2.04 -0.03; N -0.18 1.94 0.83; O 0.29 1.56 -1.69; Ti -1.41 1.99 -1.00; Ti -2.11 -1.78 -0.03; N -1.53 -0.29 2.29; Ti 1.54 2.45 -0.32; Ti 2.00 -2.18 -0.21; N 1.92 -0.02 2.52; Ti -1.53 1.72 2.34; Ti 0.18 -0.26 3.37; Ti 3.29 -0.04 0.94; N 0.29 -1.79 -3.01; Ti -0.19 -3.14 -1.72"}, "moving_most_across_the_top": "the guest", "at_the_end": {"neighbours": {"N": {"count": 4, "shortest_Å": 1.92, "mean_Å": 1.99}, "O": {"count": 1, "shortest_Å": 2.07, "mean_Å": 2.07}, "Ti": {"count": 7, "shortest_Å": 2.8, "mean_Å": 3.02}}, "charge_e": 1.96, "volume_Å³": 8.3, "moment_μB": 0.0, "cell's_moment_μB": 0.4}, "jump_Å": 1.98, "neighbours_left_behind": 10, "other_atoms_that_moved_over_1_Å": [], "band": [[0.0, 0.0], [0.1, 0.13], [0.1, 0.28], [0.6, 0.61], [1.1, 0.45], [1.7, -0.81], [1.9, -1.3], [2.0, -1.5]], "moved_with_spin": false, "rise_in_the_cell's_pressure_from_start_to_top_GPa": -0.21, "estimated_change_at_a_relaxed_volume_eV": {"barrier": 0.0}}}, {"hop": 3, "cell": 2, "between_sites_of": "Ti", "barrier_eV": {"r²SCAN": 0.88, "PBEsol": 0.92, "RPBE": 0.84}, "end_over_start_eV": {"r²SCAN": -0.2, "PBEsol": 0.01, "RPBE": -0.04}, "vacancy's_formation_energy_with_no_guest_eV": {"r²SCAN": 2.26, "PBEsol": 2.71, "RPBE": 1.71}, "log10_of_the_hop's_rate_per_s": {"100 °C": {"r²SCAN": 1.0, "PBEsol": 0.4, "RPBE": 1.5, "spread": 1.1}, "400 °C": {"r²SCAN": 6.5, "PBEsol": 6.2, "RPBE": 6.9, "spread": 0.7}}, "in_r²SCAN": {"at_the_start": {"neighbours": {"N": {"count": 4, "shortest_Å": 2.01, "mean_Å": 2.06}, "O": {"count": 1, "shortest_Å": 1.99, "mean_Å": 1.99}, "Ti": {"count": 10, "shortest_Å": 2.77, "mean_Å": 3.15}}, "charge_e": 1.86, "volume_Å³": 8.7, "moment_μB": 0.0, "atoms_near": "O -0.85 -1.69 -0.61; N 0.92 1.35 -1.18; N -0.17 -0.60 1.92; N 1.94 -0.64 0.10; N -1.99 0.78 0.37; Ti 1.92 -0.44 -1.94; Ti 1.50 -1.68 1.68; Ti -1.64 0.64 2.23; N -1.75 0.21 -2.30; Ti -2.72 -0.91 -0.53; Ti -0.34 1.51 -2.69; Ti -0.59 -1.39 -2.72; Ti 0.14 3.33 -0.50; Ti -1.11 -2.72 1.78; Ti -2.72 1.73 -1.30; O 1.20 -2.46 -2.25"}, "at_the_top": {"neighbours": {"N": {"count": 4, "shortest_Å": 1.99, "mean_Å": 2.07}, "Ti": {"count": 9, "shortest_Å": 2.69, "mean_Å": 3.12}}, "charge_e": 1.68, "volume_Å³": 10.0, "moment_μB": 0.0, "cell's_moment_μB": 0.9, "atoms_near": "N -0.56 -1.25 1.45; N 0.64 0.81 -1.73; N 1.66 -1.13 -0.33; N -2.25 0.21 -0.15; Ti -2.05 0.00 1.74; N 1.35 1.28 2.08; Ti 1.15 -2.28 1.15; O -1.13 -2.29 -1.22; Ti -0.15 2.75 -1.03; Ti 1.60 -1.00 -2.38; Ti 0.57 -0.26 3.03; Ti -0.40 2.46 1.94; Ti -2.82 -1.47 -1.06; Ti -0.66 0.94 -3.20; O 1.80 2.98 -0.73; N -2.09 -0.36 -2.88"}, "moving_most_across_the_top": "the guest", "at_the_end": {"neighbours": {"N": {"count": 4, "shortest_Å": 1.96, "mean_Å": 2.0}, "Ti": {"count": 8, "shortest_Å": 2.76, "mean_Å": 2.98}}, "charge_e": 1.68, "volume_Å³": 9.7, "moment_μB": 0.0}, "jump_Å": 1.65, "neighbours_left_behind": 7, "other_atoms_that_moved_over_1_Å": [], "band": [[0.0, 0.0], [0.3, 0.32], [0.9, 0.86], [1.4, 0.47], [1.6, 0.23], [1.6, 0.07], [1.6, -0.2]], "moved_with_spin": false, "rise_in_the_cell's_pressure_from_start_to_top_GPa": -0.19, "estimated_change_at_a_relaxed_volume_eV": {"barrier": 0.0}}}, {"hop": 4, "cell": 3, "between_sites_of": "Ti", "barrier_eV": {"r²SCAN": 0.94, "PBEsol": 1.1, "RPBE": 1.04}, "end_over_start_eV": {"r²SCAN": 0.3, "PBEsol": 0.54, "RPBE": 0.55}, "vacancy's_formation_energy_with_no_guest_eV": {"r²SCAN": 1.98, "PBEsol": 2.32, "RPBE": 1.37}, "log10_of_the_hop's_rate_per_s": {"100 °C": {"r²SCAN": 0.1, "PBEsol": -2.0, "RPBE": -1.2, "spread": 2.1}, "400 °C": {"r²SCAN": 6.1, "PBEsol": 4.9, "RPBE": 5.3, "spread": 1.2}}, "in_r²SCAN": {"at_the_start": {"neighbours": {"N": {"count": 6, "shortest_Å": 1.96, "mean_Å": 2.18}, "Ti": {"count": 10, "shortest_Å": 2.65, "mean_Å": 2.96}}, "charge_e": 1.74, "volume_Å³": 8.4, "moment_μB": 0.0, "cell's_moment_μB": 0.2, "atoms_near": "N 1.63 -0.11 -1.10; N -0.03 -1.94 0.37; N -1.78 -0.12 -1.22; N -1.24 0.58 1.73; N 1.22 1.44 1.21; N 0.12 2.25 -1.11; Ti -0.64 2.43 0.83; Ti 1.96 -1.90 -0.36; Ti 1.97 1.88 -0.64; Ti -1.30 -1.49 2.02; Ti -2.87 0.47 0.54; Ti -1.54 1.59 -1.98; Ti -2.02 -2.10 -0.83; Ti 0.47 0.62 2.97; Ti 2.86 0.32 1.50; O -2.38 2.30 -0.16; Ti 1.38 -2.04 2.26; N -2.89 -1.65 0.95"}, "at_the_top": {"neighbours": {"N": {"count": 4, "shortest_Å": 1.91, "mean_Å": 2.01}, "Ti": {"count": 8, "shortest_Å": 2.73, "mean_Å": 3.0}}, "charge_e": 1.75, "volume_Å³": 9.8, "moment_μB": 0.3, "cell's_moment_μB": 1.6, "moment's_size_in_each_method_μB": {"r²SCAN": 0.3, "PBEsol": 0.0, "RPBE": 0.0}, "atoms_near": "N 1.90 -0.06 -0.12; N -1.88 -0.06 -0.49; N -0.01 -1.84 0.86; N 0.24 2.14 -0.16; Ti -1.54 1.94 -1.13; Ti -1.90 -2.09 0.05; Ti 2.02 -1.82 0.80; O -0.66 0.93 -2.66; Ti 2.15 1.90 0.42; Ti -0.45 2.25 1.82; N 1.45 1.53 2.31; Ti -2.71 0.49 1.49; Ti -0.87 -1.36 2.71; N -1.11 0.72 2.93; O -2.26 2.24 0.79; O -1.00 -2.68 -1.64; Ti 3.01 -0.20 -1.74; O 1.59 -1.74 -2.58"}, "moving_most_across_the_top": "the guest", "at_the_end": {"neighbours": {"N": {"count": 2, "shortest_Å": 1.88, "mean_Å": 1.96}, "O": {"count": 3, "shortest_Å": 1.94, "mean_Å": 2.03}, "Ti": {"count": 9, "shortest_Å": 2.86, "mean_Å": 3.23}}, "charge_e": 2.06, "volume_Å³": 8.1, "moment_μB": 0.0, "cell's_moment_μB": 1.1}, "jump_Å": 2.44, "neighbours_left_behind": 10, "other_atoms_that_moved_over_1_Å": [], "band": [[0.0, 0.0], [0.3, 0.18], [0.5, 0.39], [1.0, 0.93], [1.8, 0.53], [2.1, 0.25], [2.4, 0.23], [2.4, 0.32]], "band's_warnings": ["neb_end_point"], "moved_with_spin": false, "rise_in_the_cell's_pressure_from_start_to_top_GPa": -0.23, "estimated_change_at_a_relaxed_volume_eV": {"barrier": 0.0}}}], "run_times": ["r²SCAN relaxations and elastic bands in our DFT code, for a hop into a vacancy, 4 runs (119 atoms): 23 to 35 s each on one H200.", "searches for lower electronic states, and single points in r²SCAN, PBEsol and RPBE, in our DFT code, 7 runs (119 to 120 atoms): 40 to 218 s each on one H200.", "r²SCAN relaxation of an element's crystal in our DFT code (2 atoms): 15 s on 8 vCPUs (AMD EPYC).", "PBEsol relaxation of an element's crystal in our DFT code (2 atoms): 12 s on 8 vCPUs (AMD EPYC).", "RPBE relaxation of an element's crystal in our DFT code (2 atoms): 12 s on 8 vCPUs (AMD EPYC)."]}